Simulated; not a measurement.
{"guest": "Rh", "face": "TiSi(210)", "about": "Rh in place of Ti, from the face inwards. That bears on whether it gathers at the face of a growing film of TiSi, or is buried in it. The face was cut from the crystal with a = 6.52, b = 3.63, c = 4.99 Å, with Si and Ti outermost.", "method": "Plane-wave PAW DFT in VASP 6.6.1, with its usual datasets at 450 eV. rev-vdW-DF2 made the structures, from the proposals of the learned potential PET-MAD. RPBE, BEEF-vdW and r²SCAN+rVV10 are single points on those, with all lengths scaled to each one's own lattice. The face is an ideal one, in a small cell with no other defect, and energies are electronic unless they say otherwise. The slab is Ti40Si40, 10.6 Å thick with its lowest 24 atoms held, in a cell of 0.97 nm² by 24 Å. Its k-mesh is 2×2 shifted for structures and 3×4 shifted for energies, which are extrapolated from a Gaussian smearing of 0.2 eV, and have a dipole correction. The slab's runs have no spin, and each state was tested for a magnet from one start in rev-vdW-DF2. Against rev-vdW-DF2's, lengths are +1.0% in RPBE, +0.1% in BEEF-vdW, -0.2% in r²SCAN+rVV10. The guest is counted from solid Rh, and the atom that it replaces from solid Ti, which needn't be in equilibrium with this compound.", "search": "One Ti atom was replaced in each of 4 of its planes. At each site, PET-MAD relaxed 32 starts up to 1.5 Å off the site, and DFT the lowest one or two that stayed within 2.4 Å of it and left the other atoms on theirs. Any structure in which whole planes of the film had slid was set aside, even if lower, since these values are for the unfaulted film. The guest may be lower between the atoms, on top of the face, or where a neighbour has filled the site, none of which is sought here, and nor is any barrier.", "known_errors": ["Our check against measurements, mostly quoted ones, had only lone atoms in pure metals, with no halogen and only two on a lattice site. It added the interstitials' zero-point energies. For the deepest H's energy against the enthalpy of solution in the bulk, in 14 cases (H), rev-vdW-DF2 was off by a mean 0.11 eV (24% of their mean size), and by 21% in the changes between them, which met our mark. The first figure is 42% in RPBE, 52% in BEEF-vdW and 23% in r²SCAN+rVV10. For the face's state against the deepest, beside the enthalpy of segregation, in 15 cases (C, S, Si and H), rev-vdW-DF2 was off by a mean 0.29 eV (23% of their mean size), and by 56% in the changes between them, which missed our mark. The first figure is 25% in RPBE, 25% in BEEF-vdW and 30% in r²SCAN+rVV10. Those on a lattice site were off by 0.70 eV (50%) and 0.75 eV (79%), against measurements that we had marked beforehand as weak.", "In random samples, the differences between a case's states and tops moved by a mean 0.01 eV (1% of their mean size) and at most 0.10 eV, in 174 cases, with two more k-points each way in rev-vdW-DF2. Lone atoms' formation energies then moved by a mean 0.01 eV (1% of their mean size) and at most 0.14 eV, in 171 cases. The Bader charges' grid wasn't tested.", "Our DFT code, a second code with its own datasets, differed on the energies between states and tops by a mean 0.02 eV (1% of their mean size) and at most 0.14 eV, in 122 cases, and in r²SCAN+rVV10 by a mean 0.02 eV (1% of their mean size) and at most 0.15 eV, in 122 cases. It didn't repeat the formation energies.", "On lattice sites, a larger slab moved those differences in rev-vdW-DF2 by a mean 0.11 eV (13% of their mean size) and at most 0.53 eV, in 18 cases, and the formation energies by a mean 0.09 eV (5% of their mean size) and at most 0.59 eV, in 20 cases.", "Between the atoms, a larger slab moved those differences in rev-vdW-DF2 by a mean 0.08 eV (4% of their mean size) and at most 0.37 eV, in 9 cases, and the formation energies by a mean 0.05 eV (4% of their mean size) and at most 0.20 eV, in 9 cases.", "With three times the starts, on the same potential, 1 of 119 states and 1 of 15 tops were new or over 0.05 eV lower."], "sites": [{"site_under_the_outermost_atoms_Å": 0.4, "the_guest_lies": "in the site", "formation_energy_eV": {"rev-vdW-DF2": -0.06, "RPBE": -0.14, "BEEF-vdW": -0.13, "r²SCAN+rVV10": -0.02, "range": "0.12 eV, of values near zero", "signs": "too near zero to tell"}, "energy_over_that_at_5.1_Å_eV": {"rev-vdW-DF2": -1.28, "RPBE": -1.24, "BEEF-vdW": -1.26, "r²SCAN+rVV10": -1.32, "range": "0.08 eV, 6% of their mean size", "signs": "agree"}, "in_rev-vdW-DF2": {"move_off_the_site_Å": 0.22, "height_over_the_clean_face's_outermost_atoms_Å": -0.64, "nearest_neighbours_Å": {"Si": [2.31, 2.47, 2.49, 2.6, 2.61], "Ti": [2.87]}, "bader_charge_e": -0.89, "largest_move_of_a_film_atom_Å": 0.12, "it_and_its_neighbours_Å": "Rh 0.00 0.00 -0.64; Si 0.90 -0.90 -2.58; Si -1.58 1.90 -0.68; Si 2.19 1.01 -0.03; Si 0.69 -2.51 -0.66; Si -1.54 -2.01 -0.01; Ti -0.78 1.04 -3.20"}}, {"site_under_the_outermost_atoms_Å": 0.8, "the_guest_lies": "in the site", "formation_energy_eV": {"rev-vdW-DF2": 0.48, "RPBE": 0.39, "BEEF-vdW": 0.39, "r²SCAN+rVV10": 0.55, "range": "0.16 eV, 35% of their mean size", "signs": "agree"}, "energy_over_that_at_5.1_Å_eV": {"rev-vdW-DF2": -0.74, "RPBE": -0.71, "BEEF-vdW": -0.75, "r²SCAN+rVV10": -0.75, "range": "0.04 eV, 5% of their mean size", "signs": "agree"}, "in_rev-vdW-DF2": {"move_off_the_site_Å": 0.17, "height_over_the_clean_face's_outermost_atoms_Å": -1.01, "nearest_neighbours_Å": {"Si": [2.35, 2.55, 2.56, 2.57, 2.62, 2.84]}, "bader_charge_e": -0.78, "largest_move_of_a_film_atom_Å": 0.1, "it_and_its_neighbours_Å": "Rh 0.00 0.00 -1.01; Si 0.17 -0.02 -3.36; Si -2.25 -1.15 -0.71; Si -0.56 2.30 -0.04; Si 2.56 -0.01 -0.73; Si -2.05 0.45 -2.58; Si 1.65 -2.08 -0.02"}}, {"site_under_the_outermost_atoms_Å": 3.1, "the_guest_lies": "in the site", "formation_energy_eV": {"rev-vdW-DF2": 1.15, "RPBE": 1.05, "BEEF-vdW": 1.07, "r²SCAN+rVV10": 1.26, "range": "0.21 eV, 19% of their mean size", "signs": "agree"}, "energy_over_that_at_5.1_Å_eV": {"rev-vdW-DF2": -0.07, "RPBE": -0.05, "BEEF-vdW": -0.07, "r²SCAN+rVV10": -0.05, "range": "0.02 eV, of values near zero", "signs": "agree"}, "in_rev-vdW-DF2": {"move_off_the_site_Å": 0.16, "height_over_the_clean_face's_outermost_atoms_Å": -3.08, "nearest_neighbours_Å": {"Si": [2.47, 2.58, 2.6, 2.6, 2.61, 2.74, 2.8], "Ti": [2.98]}, "bader_charge_e": -0.69, "largest_move_of_a_film_atom_Å": 0.13, "it_and_its_neighbours_Å": "Rh 0.00 0.00 -3.08; Si -2.16 -1.18 -3.35; Si 2.56 0.16 -3.40; Si 1.69 -1.91 -2.59; Si -0.54 2.49 -2.58; Si 0.28 0.09 -5.67; Si 0.27 -1.15 -0.61; Si -1.97 0.59 -4.97; Ti -0.32 1.29 -0.41"}}, {"site_under_the_outermost_atoms_Å": 5.1, "the_guest_lies": "in the site", "formation_energy_eV": {"rev-vdW-DF2": 1.22, "RPBE": 1.1, "BEEF-vdW": 1.13, "r²SCAN+rVV10": 1.31, "range": "0.21 eV, 18% of their mean size", "signs": "agree"}, "in_rev-vdW-DF2": {"move_off_the_site_Å": 0.03, "height_over_the_clean_face's_outermost_atoms_Å": -5.11, "nearest_neighbours_Å": {"Si": [2.51, 2.51, 2.53, 2.53, 2.54, 2.73, 2.75]}, "bader_charge_e": -0.7, "largest_move_of_a_film_atom_Å": 0.09, "it_and_its_neighbours_Å": "Rh 0.00 0.00 -5.11; Si -1.59 1.84 -5.73; Si -0.17 -0.10 -2.61; Si -1.53 -2.01 -4.94; Si 2.29 1.08 -5.00; Si 0.86 -0.80 -7.37; Si 0.67 -2.57 -5.74; Si 0.78 1.98 -3.37"}}], "run_times": ["rev-vdW-DF2 single points on a crystal at several volumes in VASP, 3 runs (1 to 8 atoms): 361 to 549 s each on 16 vCPUs (AMD EPYC, Intel Xeon).", "RPBE single points on a crystal at several volumes in VASP, 3 runs (1 to 8 atoms): 28 to 211 s each on 16 vCPUs (AMD EPYC, Intel Xeon).", "BEEF-vdW single points on a crystal at several volumes in VASP, 3 runs (1 to 8 atoms): 242 to 566 s each on 16 vCPUs (AMD EPYC, Intel Xeon).", "r²SCAN+rVV10 single points on a crystal at several volumes in VASP, 3 runs (1 to 8 atoms): 82 to 863 s each on 16 vCPUs (AMD EPYC).", "a search with the learned potential PET-MAD, 5 runs (80 atoms): 55 to 83 s each on 16 vCPUs (AMD EPYC).", "rev-vdW-DF2 relaxation of a slab in VASP, with the learned potential PET-MAD choosing the steps, 6 runs (80 atoms): 752 to 1,233 s each on 16 vCPUs (AMD EPYC, Intel Xeon).", "rev-vdW-DF2 single point on a slab in VASP, with Bader's charges by critic2, 5 runs (80 atoms): 1,500 to 4,370 s each on 16 vCPUs (AMD EPYC, Intel Xeon).", "RPBE, BEEF-vdW and r²SCAN+rVV10 single points on a slab in VASP, 5 runs (80 atoms): 5,637 to 7,668 s each on 16 vCPUs (AMD EPYC, Intel Xeon).", "rev-vdW-DF2 test for spin in VASP, 5 runs (80 atoms): 1,379 to 7,959 s each on 16 vCPUs (AMD EPYC, Intel Xeon)."]}